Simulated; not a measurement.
{"formula": "Na4SmTm3Te8", "space_group": "R-3m", "property": "effective masses", "method": {"name": "r²SCAN+rVV10 without spin–orbit coupling or phonons, as the bare bands' conductivity masses, averaged over each edge's carriers at 300 K", "program": "Our DFT code and BoltzTraP2 26.3.1", "known_error": "We have no test with 4f electrons in the core, and in our tests against HSE06 with spin–orbit coupling, r²SCAN's mean masses were 8% off for the electrons of 12 semiconductors and 13% off for the holes of nine, which were mostly too light."}, "notes": ["A carrier's mass is the harmonic mean over directions.", "The distance to the next band is the least at one k-point, among the states within 0.1 eV of the edge.", "Spin–orbit coupling on its heavy atoms can change the masses markedly.", "Real 4f levels, which are left out, can lie within the gap, and then take the place of a band edge.", "Spin–orbit coupling splits a degenerate valence top, and can make the holes' density-of-states mass lighter.", "The calculated cell is nearly 4 copies of a smaller one. That folds the bands, so the next band can be the same one, brought from another wavevector.", "The remaining notes are on the crystal's structure and ground state.", "Sm and Tm are calculated as trivalent, with their 4f electrons held in the core, so those moments and levels are left out. Their PAW files are pslibrary's, regenerated with an added f projector that was set by agreement with VASP.", "Sm's empty 4f level may really lie below the conduction band, and narrow the gap. Tm's empty 4f level may really lie below the conduction band, and narrow the gap.", "The gap in r²SCAN+rVV10 is typically 20 to 30% too narrow, by our tests.", "With spin–orbit coupling a gap in r²SCAN+rVV10 is usually too narrow, so it needn't be nearer the real one than the gap without.", "The ground state's values with spin–orbit coupling are our DFT code's without it, plus the changes that VASP finds in r²SCAN, since our DFT code can't add it with our PAW files that hold 4f electrons in the core."], "caution": "The crystal's structure or ground state is in some doubt; see the notes after the results.", "structure": {"cell": {"a": 8.742, "c": 22.277}, "sites": [["Na", "3a", 0, 0, 0], ["Na", "9e", 0.5, 0, 0], ["Sm", "3b", 0, 0, 0.5], ["Tm", "9d", 0.5, 0, 0.5], ["Te", "6c", 0, 0, 0.2437], ["Te", "18h", 0.1633, 0.8367, 0.0883]], "relaxed_in": "r²SCAN+rVV10", "starting_structure": "a calculated one from the Alexandria database"}, "values": {"electron_mass_mₑ": 0.49, "electron_masses_by_direction_mₑ": {"in the ab plane": 0.42, "along c": 0.7}, "electron_density_of_states_mass_mₑ": 1.1, "effective_density_of_conduction_states_at_300_K_per_cm3": 3e+19, "distance_to_the_next_conduction_band_eV": 0.0, "hole_mass_mₑ": 0.51, "hole_masses_by_direction_mₑ": {"in the ab plane": 0.36, "along c": 2.5}, "hole_density_of_states_mass_mₑ": 1.1, "effective_density_of_valence_states_at_300_K_per_cm3": 2.7e+19, "distance_to_the_next_valence_band_eV": 0.0}, "ground_state": {"method": "r²SCAN+rVV10", "program": "our DFT code", "energy_above_hull_meV_per_atom": 3, "magnetic_order_without_4f_moments": "none"}, "notes_on_the_results": {"notes": ["Two bands meet at the conduction bottom, to within 5 meV.", "Two bands meet at the valence top, to within 5 meV.", "The remaining notes are on the crystal's structure and ground state.", "The ground state's band edges weren't searched for again with spin–orbit coupling, so its gap with that may be too wide."]}, "run_times": {"this_property": ["Our DFT code, r²SCAN+rVV10 single point with band energies, 6 runs (16 atoms, 25 k-points): from 11 s (bands at 107 k-points) to 54 s (bands at 320 k-points) on 16 vCPUs, summing to 3.1 min.", "BoltzTraP2, band interpolation and Boltzmann transport (16 atoms, 6 bands, 601 irreducible k-points): 9 s on 4 vCPUs (AMD EPYC).", "Together these used 51 vCPU-minutes."]}}